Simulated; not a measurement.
{"material": "monolayer MoSSe (S side down) on NbN(100)", "family": "contacts to monolayer semiconductors", "design": {"channel": "S-down-MoSSe", "contact": "NbN", "face": null}, "system": "monolayer MoSSe (S side down) on NbN(100)", "channel": "MoSSe (S side down)", "contact": "NbN", "contact_structure": "rock salt", "contact_face": "(100)", "method": "One unstrained sheet on a slab of the contact, relaxed in r²SCAN+rVV10 by our DFT code, with 0.1 eV of Gaussian smearing, from a structure that the learned potential PET-MAD had chosen and relaxed. The free sheet's HSE06 band edges, with spin–orbit shifts from r²SCAN in VASP, are placed by the electrostatic potential at the sheet's innermost atoms. The values are the cells' weighted mean.", "check_against_measurements": {"summary": "Against published spectra of 18 monolayers on clean conductors (such as those of Bruix et al.), hole barriers were 0.20 eV off (root mean square, and 0.64 at worst), and the change from one channel to another 0.13 eV off, while three monolayer transistors' electron barriers (Xing et al. and Liu et al.) were 0.16 to 0.63 eV under the calculated ones. The change from one contact to another is much less sure: in those spectra it was 0.23 eV off, no better than predicting no change (0.20), and in devices, mostly of thicker flakes that were calculated as one sheet, it was 0.34 eV off against 0.42, a gain that rests on one laboratory's series, with only 5 of 14 large calculated changes measured at half their size or more. One more measured contact gave no result, as its relaxation didn't settle. A later comparison, with one spectrum each of MoSSe, WSSe, PtTe₂, phosphorene, arsenene and PbI₂ (such as that of Sakano et al.), was worse: their hole barriers were 0.38 eV off (0.73 for phosphorene), and a change of channel 0.41 eV, against 0.73 for predicting none. Beyond those, only the dichalcogenides of Mo and W, PtSe₂, InSe and GaSe were compared. The other properties, the metallic compounds and most of the other contacts weren't.", "properties": {"electron barrier": {"bar": "missed, with an error of 0.23 eV in a change of contact in spectra, against 0.20 for predicting no change, though it met the bar in devices and, over all the spectra, for a change of channel", "least_change_taken_as_resolved": "0.45 eV"}, "hole barrier": {"bar": "missed, with an error of 0.23 eV in a change of contact in spectra, against 0.20 for predicting no change, though it met the bar in devices and, over all the spectra, for a change of channel", "least_change_taken_as_resolved": "0.45 eV"}}, "failed": {"a barrier's change between two contacts, against spectra": "an error in a change of 0.23 eV, against a bar of 0.40 and 0.20 for predicting no change, though it beat that against devices"}}, "limits": "This is an ideal, clean and static contact to an undoped sheet, unlike a metal that is evaporated straight onto one. The free sheet's edges are moved rigidly, which leaves out the contact's screening of the gap and the mixing of their states. Barriers read from transistors can be far lower. Only pure Fe, Co and Ni have spin, and no charge density wave is looked for, though a contact's free top layer can relax into one. The sheet can shift one thin slab's work function by up to about 0.3 eV.", "notes": ["its edges are moved with the potential at its middle, so once carriers enter a band that lies on one side, the barriers can be off by about 0.3 eV"], "caution": "Some of these results are doubtful; see the notes after them.", "definitions": "The electron barrier is the sheet's conduction edge less the Fermi level, and the hole barrier the Fermi level less its valence edge. The spacing is between the two facing planes of atoms. The work of separation parts the two without letting either relax.", "free_sheet": {"structure": "Janus 2H", "lattice_A": [3.237, 3.237], "ionisation_energy_eV": 6.376, "electron_affinity_eV": 4.429}, "values": {"electron_barrier_eV": 0.349, "hole_barrier_eV": 1.598, "work_function_of_slab_underside_eV": 3.202, "vacuum_level_change_on_adding_sheet_eV": 0.87, "rigid_work_of_separation_J_per_m2": 1.353, "spacing_between_outer_planes_A": 2.686}, "cells": [{"contact_thickness": "4 planes", "contact_strains": [0.0396, -0.0178], "area_A2": 108.87, "weight": 0.5, "values": {"electron_barrier_eV": 0.332, "hole_barrier_eV": 1.616, "work_function_of_slab_underside_eV": 3.198, "vacuum_level_change_on_adding_sheet_eV": 0.844, "rigid_work_of_separation_J_per_m2": 1.294, "spacing_between_outer_planes_A": 2.678}, "largest_force_eV_per_A": 0.023, "structure_from_learned_potential": {"cell_A": [[-9.71, 0.0, 0.0], [3.237, -11.212, 0.0], [0.0, 0.0, 26.894]], "symbols": ["Mo", "S", "Se", "Mo", "S", "Se", "Mo", "S", "Se", "Mo", "S", "Se", "Mo", "S", "Se", "Mo", "S", "Se", "Mo", "S", "Se", "Mo", "S", "Se", "Mo", "S", "Se", "Mo", "S", "Se", "Mo", "S", "Se", "Mo", "S", "Se", "Nb", "Nb", "Nb", "Nb", "Nb", "Nb", "Nb", "Nb", "Nb", "Nb", "Nb", "N", "N", "N", "N", "N", "N", "N", "N", "N", "N", "N", "Nb", "Nb", "Nb", "Nb", "Nb", "Nb", "Nb", "Nb", "Nb", "Nb", "Nb", "N", "N", "N", "N", "N", "N", "N", "N", "N", "N", "N", "Nb", "Nb", "Nb", "Nb", "Nb", "Nb", "Nb", "Nb", "Nb", "Nb", "Nb", "N", "N", "N", "N", "N", "N", "N", "N", "N", "N", "N", "Nb", "Nb", "Nb", "Nb", "Nb", "Nb", "Nb", "Nb", "Nb", "Nb", "Nb", "N", "N", "N", "N", "N", "N", "N", "N", "N", "N", "N"], "positions_A": [[-10.887, -11.537, 18.172], [-10.831, -9.675, 16.668], [-10.831, -9.672, 19.885], [-12.421, -8.71, 18.206], [-12.384, -6.848, 16.648], [-12.403, -6.817, 19.845], [-14.053, -5.955, 18.149], [-14.096, -4.108, 16.609], [-14.1, -4.069, 19.809], [-7.644, -11.543, 18.193], [-7.605, -9.691, 16.702], [-7.62, -9.674, 19.888], [-9.222, -8.729, 18.183], [-9.161, -6.904, 16.581], [-9.186, -6.835, 19.833], [-10.777, -5.899, 18.126], [-10.836, -3.991, 16.595], [-10.818, -4.034, 19.802], [-12.481, -3.135, 18.137], [-12.534, -1.261, 16.653], [-12.505, -1.289, 19.855], [-4.384, -11.508, 18.176], [-4.342, -9.62, 16.703], [-4.342, -9.657, 19.894], [-5.975, -8.742, 18.223], [-5.932, -6.951, 16.639], [-5.971, -6.844, 19.858], [-7.572, -5.953, 18.108], [-7.614, -4.065, 16.537], [-7.61, -4.059, 19.771], [-9.223, -3.077, 18.103], [-9.265, -1.149, 16.632], [-9.235, -1.26, 19.853], [-6.003, -3.121, 18.098], [-6.052, -1.223, 16.592], [-6.018, -1.286, 19.843], [0.99, -7.02, 13.675], [0.229, -9.989, 13.642], [0.182, -0.36, 13.674], [-0.898, -3.225, 13.662], [-1.876, -6.207, 13.652], [-2.632, -9.372, 13.634], [-3.709, -2.02, 13.648], [-4.698, -4.965, 13.655], [-5.755, -7.825, 13.668], [-6.563, -1.135, 13.676], [-7.638, -4.09, 13.708], [-3.781, -7.148, 13.83], [-4.491, -10.439, 13.79], [-1.499, -11.254, 13.871], [-5.667, -3.083, 13.873], [-6.701, -6.015, 13.862], [2.129, -8.954, 13.766], [-8.592, -2.177, 13.857], [0.078, -5.099, 13.878], [-0.845, -8.134, 13.888], [-1.799, -1.061, 13.815], [-2.791, -4.11, 13.863], [-6.62, -6.116, 11.693], [2.207, -9.174, 11.693], [-4.561, -10.193, 11.693], [-8.68, -2.039, 11.693], [0.147, -5.096, 11.693], [-0.736, -8.154, 11.693], [-1.913, -1.019, 11.693], [-2.795, -4.077, 11.693], [-3.678, -7.135, 11.693], [-4.855, 0.0, 11.693], [-5.738, -3.058, 11.693], [-1.765, -6.116, 11.5], [-2.648, -9.174, 11.5], [0.294, -10.193, 11.5], [-3.825, -2.039, 11.5], [-4.708, -5.096, 11.5], [-5.591, -8.154, 11.5], [-6.768, -1.019, 11.5], [-7.65, -4.077, 11.5], [1.177, -7.135, 11.5], [0.0, 0.0, 11.5], [-0.883, -3.058, 11.5], [-4.708, -5.096, 9.192], [-5.591, -8.154, 9.192], [-2.648, -9.174, 9.192], [-6.768, -1.019, 9.192], [-7.65, -4.077, 9.192], [1.177, -7.135, 9.192], [0.0, 0.0, 9.192], [-0.883, -3.058, 9.192], [-1.765, -6.116, 9.192], [0.294, -10.193, 9.192], [-3.825, -2.039, 9.192], [0.147, -5.096, 9.401], [-0.736, -8.154, 9.401], [2.207, -9.174, 9.401], [-1.913, -1.019, 9.401], [-2.795, -4.077, 9.401], [-3.678, -7.135, 9.401], [-1.618, -11.212, 9.401], [-5.738, -3.058, 9.401], [-6.62, -6.116, 9.401], [-4.561, -10.193, 9.401], [-8.68, -2.039, 9.401], [-2.795, -4.077, 7.275], [-3.678, -7.135, 7.275], [-0.736, -8.154, 7.275], [-1.618, -11.212, 7.275], [-5.738, -3.058, 7.275], [-6.62, -6.116, 7.275], [-4.561, -10.193, 7.275], [-8.68, -2.039, 7.275], [0.147, -5.096, 7.275], [2.207, -9.174, 7.275], [-1.913, -1.019, 7.275], [-7.65, -4.077, 7.0], [1.177, -7.135, 7.0], [-5.591, -8.154, 7.0], [0.0, 0.0, 7.0], [-0.883, -3.058, 7.0], [-1.765, -6.116, 7.0], [0.294, -10.193, 7.0], [-3.825, -2.039, 7.0], [-4.708, -5.096, 7.0], [-2.648, -9.174, 7.0], [-6.768, -1.019, 7.0]]}, "structure_after_dft": {"cell_A": [[-9.71, 0.0, 0.0], [3.237, -11.212, 0.0], [0.0, 0.0, 26.894]], "symbols": ["Mo", "S", "Se", "Mo", "S", "Se", "Mo", "S", "Se", "Mo", "S", "Se", "Mo", "S", "Se", "Mo", "S", "Se", "Mo", "S", "Se", "Mo", "S", "Se", "Mo", "S", "Se", "Mo", "S", "Se", "Mo", "S", "Se", "Mo", "S", "Se", "Nb", "Nb", "Nb", "Nb", "Nb", "Nb", "Nb", "Nb", "Nb", "Nb", "Nb", "N", "N", "N", "N", "N", "N", "N", "N", "N", "N", "N", "Nb", "Nb", "Nb", "Nb", "Nb", "Nb", "Nb", "Nb", "Nb", "Nb", "Nb", "N", "N", "N", "N", "N", "N", "N", "N", "N", "N", "N", "Nb", "Nb", "Nb", "Nb", "Nb", "Nb", "Nb", "Nb", "Nb", "Nb", "Nb", "N", "N", "N", "N", "N", "N", "N", "N", "N", "N", "N", "Nb", "Nb", "Nb", "Nb", "Nb", "Nb", "Nb", "Nb", "Nb", "Nb", "Nb", "N", "N", "N", "N", "N", "N", "N", "N", "N", "N", "N"], "positions_A": [[-10.811, -11.522, 18.013], [-10.713, -9.654, 16.499], [-10.769, -9.631, 19.712], [-12.325, -8.655, 18.004], [-12.291, -6.728, 16.489], [-12.322, -6.734, 19.62], [-14.139, -6.047, 17.977], [-14.047, -4.145, 16.488], [-14.018, -4.089, 19.624], [-7.61, -11.543, 18.047], [-7.518, -9.682, 16.585], [-7.544, -9.665, 19.754], [-9.129, -8.705, 18.037], [-9.045, -6.895, 16.425], [-9.099, -6.813, 19.686], [-10.607, -5.822, 17.937], [-10.757, -3.896, 16.432], [-10.748, -3.986, 19.644], [-12.388, -3.066, 17.978], [-12.502, -1.25, 16.47], [-12.469, -1.269, 19.738], [-4.315, -11.458, 18.035], [-4.254, -9.581, 16.553], [-4.229, -9.598, 19.745], [-5.898, -8.679, 18.081], [-5.908, -7.027, 16.387], [-5.93, -6.861, 19.812], [-7.441, -6.0, 17.963], [-7.556, -4.063, 16.441], [-7.542, -4.046, 19.623], [-9.161, -3.016, 17.951], [-9.202, -1.083, 16.488], [-9.165, -1.214, 19.714], [-5.944, -3.108, 17.949], [-6.008, -1.2, 16.469], [-5.953, -1.27, 19.687], [1.014, -6.967, 13.736], [0.138, -9.876, 13.701], [0.226, -0.396, 13.734], [-0.904, -3.276, 13.736], [-1.996, -6.255, 13.744], [-2.732, -9.332, 13.674], [-3.563, -2.018, 13.708], [-4.72, -4.832, 13.731], [-5.835, -7.754, 13.749], [-6.517, -1.105, 13.738], [-7.637, -4.064, 13.749], [-3.828, -7.238, 13.86], [-4.542, -10.408, 13.812], [-1.455, -11.26, 13.898], [-5.64, -3.002, 13.912], [-6.706, -5.908, 13.892], [2.106, -8.965, 13.761], [-8.57, -2.215, 13.876], [0.056, -5.104, 13.905], [-0.898, -8.045, 13.914], [-1.741, -1.009, 13.825], [-2.779, -4.144, 13.934], [-6.62, -6.116, 11.721], [2.207, -9.174, 11.721], [-4.561, -10.193, 11.721], [-8.68, -2.039, 11.721], [0.147, -5.096, 11.721], [-0.736, -8.154, 11.721], [-1.913, -1.019, 11.721], [-2.795, -4.077, 11.721], [-3.678, -7.135, 11.721], [-4.855, 0.0, 11.721], [-5.738, -3.058, 11.721], [-1.765, -6.116, 11.539], [-2.648, -9.174, 11.539], [0.294, -10.193, 11.539], [-3.825, -2.039, 11.539], [-4.708, -5.096, 11.539], [-5.591, -8.154, 11.539], [-6.768, -1.019, 11.539], [-7.65, -4.077, 11.539], [1.177, -7.135, 11.539], [0.0, 0.0, 11.539], [-0.883, -3.058, 11.539], [-4.708, -5.096, 9.264], [-5.591, -8.154, 9.264], [-2.648, -9.174, 9.264], [-6.768, -1.019, 9.264], [-7.65, -4.077, 9.264], [1.177, -7.135, 9.264], [0.0, 0.0, 9.264], [-0.883, -3.058, 9.264], [-1.765, -6.116, 9.264], [0.294, -10.193, 9.264], [-3.825, -2.039, 9.264], [0.147, -5.096, 9.438], [-0.736, -8.154, 9.438], [2.207, -9.174, 9.438], [-1.913, -1.019, 9.438], [-2.795, -4.077, 9.438], [-3.678, -7.135, 9.438], [-1.618, -11.212, 9.438], [-5.738, -3.058, 9.438], [-6.62, -6.116, 9.438], [-4.561, -10.193, 9.438], [-8.68, -2.039, 9.438], [-2.795, -4.077, 7.326], [-3.678, -7.135, 7.326], [-0.736, -8.154, 7.326], [-1.618, -11.212, 7.326], [-5.738, -3.058, 7.326], [-6.62, -6.116, 7.326], [-4.561, -10.193, 7.326], [-8.68, -2.039, 7.326], [0.147, -5.096, 7.326], [2.207, -9.174, 7.326], [-1.913, -1.019, 7.326], [-7.65, -4.077, 6.991], [1.177, -7.135, 6.991], [-5.591, -8.154, 6.991], [0.0, 0.0, 6.991], [-0.883, -3.058, 6.991], [-1.765, -6.116, 6.991], [0.294, -10.193, 6.991], [-3.825, -2.039, 6.991], [-4.708, -5.096, 6.991], [-2.648, -9.174, 6.991], [-6.768, -1.019, 6.991]]}}, {"contact_thickness": "5 planes", "contact_strains": [0.0396, -0.0178], "area_A2": 108.87, "weight": 0.5, "values": {"electron_barrier_eV": 0.366, "hole_barrier_eV": 1.581, "work_function_of_slab_underside_eV": 3.206, "vacuum_level_change_on_adding_sheet_eV": 0.896, "rigid_work_of_separation_J_per_m2": 1.411, "spacing_between_outer_planes_A": 2.694}, "largest_force_eV_per_A": 0.038, "structure_from_learned_potential": {"cell_A": [[-9.71, 0.0, 0.0], [3.237, -11.212, 0.0], [0.0, 0.0, 29.032]], "symbols": ["Mo", "S", "Se", "Mo", "S", "Se", "Mo", "S", "Se", "Mo", "S", "Se", "Mo", "S", "Se", "Mo", "S", "Se", "Mo", "S", "Se", "Mo", "S", "Se", "Mo", "S", "Se", "Mo", "S", "Se", "Mo", "S", "Se", "Mo", "S", "Se", "Nb", "Nb", "Nb", "Nb", "Nb", "Nb", "Nb", "Nb", "Nb", "Nb", "Nb", "N", "N", "N", "N", "N", "N", "N", "N", "N", "N", "N", "Nb", "Nb", "Nb", "Nb", "Nb", "Nb", "Nb", "Nb", "Nb", "Nb", "Nb", "N", "N", "N", "N", "N", "N", "N", "N", "N", "N", "N", "Nb", "Nb", "Nb", "Nb", "Nb", "Nb", "Nb", "Nb", "Nb", "Nb", "Nb", "N", "N", "N", "N", "N", "N", "N", "N", "N", "N", "N", "Nb", "Nb", "Nb", "Nb", "Nb", "Nb", "Nb", "Nb", "Nb", "Nb", "Nb", "N", "N", "N", "N", "N", "N", "N", "N", "N", "N", "N", "Nb", "Nb", "Nb", "Nb", "Nb", "Nb", "Nb", "Nb", "Nb", "Nb", "Nb", "N", "N", "N", "N", "N", "N", "N", "N", "N", "N", "N"], "positions_A": [[-9.707, -18.656, 20.31], [-9.65, -16.801, 18.8], [-9.652, -16.792, 22.025], [-11.235, -15.827, 20.342], [-11.194, -13.967, 18.766], [-11.221, -13.931, 21.975], [-12.871, -13.077, 20.274], [-12.926, -11.23, 18.726], [-12.922, -11.191, 21.935], [-6.465, -18.669, 20.333], [-6.426, -16.817, 18.848], [-6.442, -16.796, 22.029], [-8.044, -15.852, 20.324], [-7.974, -14.03, 18.711], [-8.006, -13.952, 21.965], [-9.595, -13.018, 20.254], [-9.655, -11.098, 18.723], [-9.641, -11.153, 21.93], [-11.306, -10.254, 20.266], [-11.361, -8.379, 18.784], [-11.328, -8.414, 21.993], [-3.211, -18.627, 20.317], [-3.159, -16.738, 18.85], [-3.159, -16.773, 22.032], [-4.796, -15.861, 20.364], [-4.752, -14.081, 18.766], [-4.786, -13.961, 21.994], [-6.387, -13.076, 20.242], [-6.436, -11.189, 18.667], [-6.43, -11.179, 21.9], [-8.043, -10.189, 20.238], [-8.087, -8.261, 18.758], [-8.057, -8.382, 21.998], [-4.826, -10.24, 20.229], [-4.88, -8.335, 18.724], [-4.839, -8.407, 21.977], [1.378, -7.496, 15.9], [0.212, -10.283, 15.89], [0.015, -0.041, 15.946], [-1.056, -2.968, 15.904], [-1.813, -5.845, 15.873], [-2.446, -9.22, 15.875], [-3.884, -2.22, 15.885], [-4.724, -5.383, 15.861], [-5.422, -8.165, 15.9], [-6.79, -0.766, 15.892], [-7.828, -3.736, 15.891], [-3.521, -7.187, 15.98], [-4.521, -10.131, 15.988], [-1.611, -11.287, 15.996], [-5.837, -3.063, 15.952], [-6.603, -6.298, 15.976], [2.287, -9.312, 15.98], [-8.744, -1.947, 15.994], [0.099, -4.896, 15.945], [-0.608, -8.173, 15.968], [-1.997, -1.005, 15.983], [-2.913, -4.082, 16.027], [-6.62, -6.116, 13.736], [2.207, -9.174, 13.736], [-4.561, -10.193, 13.736], [-8.68, -2.039, 13.736], [0.147, -5.096, 13.736], [-0.736, -8.154, 13.736], [-1.913, -1.019, 13.736], [-2.795, -4.077, 13.736], [-3.678, -7.135, 13.736], [-4.855, 0.0, 13.736], [-5.738, -3.058, 13.736], [-1.765, -6.116, 13.868], [-2.648, -9.174, 13.868], [0.294, -10.193, 13.868], [-3.825, -2.039, 13.868], [-4.708, -5.096, 13.868], [-5.591, -8.154, 13.868], [-6.768, -1.019, 13.868], [-7.65, -4.077, 13.868], [1.177, -7.135, 13.868], [0.0, 0.0, 13.868], [-0.883, -3.058, 13.868], [-4.708, -5.096, 11.708], [-5.591, -8.154, 11.708], [-2.648, -9.174, 11.708], [-6.768, -1.019, 11.708], [-7.65, -4.077, 11.708], [1.177, -7.135, 11.708], [0.0, 0.0, 11.708], [-0.883, -3.058, 11.708], [-1.765, -6.116, 11.708], [0.294, -10.193, 11.708], [-3.825, -2.039, 11.708], [0.147, -5.096, 11.468], [-0.736, -8.154, 11.468], [2.207, -9.174, 11.468], [-1.913, -1.019, 11.468], [-2.795, -4.077, 11.468], [-3.678, -7.135, 11.468], [-1.618, -11.212, 11.468], [-5.738, -3.058, 11.468], [-6.62, -6.116, 11.468], [-4.561, -10.193, 11.468], [-8.68, -2.039, 11.468], [-2.795, -4.077, 9.196], [-3.678, -7.135, 9.196], [-0.736, -8.154, 9.196], [-1.618, -11.212, 9.196], [-5.738, -3.058, 9.196], [-6.62, -6.116, 9.196], [-4.561, -10.193, 9.196], [-8.68, -2.039, 9.196], [0.147, -5.096, 9.196], [2.207, -9.174, 9.196], [-1.913, -1.019, 9.196], [-7.65, -4.077, 9.438], [1.177, -7.135, 9.438], [-5.591, -8.154, 9.438], [0.0, 0.0, 9.438], [-0.883, -3.058, 9.438], [-1.765, -6.116, 9.438], [0.294, -10.193, 9.438], [-3.825, -2.039, 9.438], [-4.708, -5.096, 9.438], [-2.648, -9.174, 9.438], [-6.768, -1.019, 9.438], [-0.883, -3.058, 7.288], [-1.765, -6.116, 7.288], [1.177, -7.135, 7.288], [0.294, -10.193, 7.288], [-3.825, -2.039, 7.288], [-4.708, -5.096, 7.288], [-2.648, -9.174, 7.288], [-6.768, -1.019, 7.288], [-7.65, -4.077, 7.288], [-5.591, -8.154, 7.288], [0.0, 0.0, 7.288], [-5.738, -3.058, 7.0], [-6.62, -6.116, 7.0], [-3.678, -7.135, 7.0], [-4.561, -10.193, 7.0], [-8.68, -2.039, 7.0], [0.147, -5.096, 7.0], [2.207, -9.174, 7.0], [-1.913, -1.019, 7.0], [-2.795, -4.077, 7.0], [-0.736, -8.154, 7.0], [-4.855, 0.0, 7.0]]}, "structure_after_dft": {"cell_A": [[-9.71, 0.0, 0.0], [3.237, -11.212, 0.0], [0.0, 0.0, 29.032]], "symbols": ["Mo", "S", "Se", "Mo", "S", "Se", "Mo", "S", "Se", "Mo", "S", "Se", "Mo", "S", "Se", "Mo", "S", "Se", "Mo", "S", "Se", "Mo", "S", "Se", "Mo", "S", "Se", "Mo", "S", "Se", "Mo", "S", "Se", "Mo", "S", "Se", "Nb", "Nb", "Nb", "Nb", "Nb", "Nb", "Nb", "Nb", "Nb", "Nb", "Nb", "N", "N", "N", "N", "N", "N", "N", "N", "N", "N", "N", "Nb", "Nb", "Nb", "Nb", "Nb", "Nb", "Nb", "Nb", "Nb", "Nb", "Nb", "N", "N", "N", "N", "N", "N", "N", "N", "N", "N", "N", "Nb", "Nb", "Nb", "Nb", "Nb", "Nb", "Nb", "Nb", "Nb", "Nb", "Nb", "N", "N", "N", "N", "N", "N", "N", "N", "N", "N", "N", "Nb", "Nb", "Nb", "Nb", "Nb", "Nb", "Nb", "Nb", "Nb", "Nb", "Nb", "N", "N", "N", "N", "N", "N", "N", "N", "N", "N", "N", "Nb", "Nb", "Nb", "Nb", "Nb", "Nb", "Nb", "Nb", "Nb", "Nb", "Nb", "N", "N", "N", "N", "N", "N", "N", "N", "N", "N", "N"], "positions_A": [[-9.792, -18.743, 20.196], [-9.616, -16.835, 18.705], [-9.644, -16.826, 21.884], [-11.225, -15.818, 20.211], [-11.158, -13.955, 18.637], [-11.189, -13.948, 21.882], [-12.855, -13.169, 20.173], [-12.993, -11.282, 18.66], [-12.96, -11.237, 21.824], [-6.486, -18.669, 20.23], [-6.423, -16.842, 18.743], [-6.441, -16.825, 21.95], [-8.002, -15.834, 20.223], [-7.952, -14.034, 18.607], [-8.008, -13.96, 21.897], [-9.571, -13.02, 20.15], [-9.662, -11.075, 18.621], [-9.657, -11.154, 21.844], [-11.328, -10.285, 20.165], [-11.394, -8.429, 18.67], [-11.353, -8.442, 21.894], [-3.155, -18.653, 20.236], [-3.148, -16.761, 18.746], [-3.136, -16.776, 21.939], [-4.799, -15.899, 20.261], [-4.762, -14.137, 18.665], [-4.781, -14.008, 21.902], [-6.394, -13.146, 20.162], [-6.416, -11.198, 18.646], [-6.393, -11.189, 21.801], [-8.052, -10.207, 20.153], [-8.09, -8.266, 18.684], [-8.069, -8.39, 21.898], [-4.825, -10.076, 20.148], [-4.928, -8.302, 18.554], [-4.856, -8.377, 22.005], [1.4, -7.535, 15.936], [0.189, -10.345, 15.965], [-0.06, -0.042, 16.014], [-0.936, -2.848, 15.969], [-1.878, -5.796, 15.903], [-2.394, -9.203, 15.945], [-3.958, -2.287, 15.948], [-4.76, -5.282, 15.883], [-5.332, -8.202, 15.97], [-6.806, -0.694, 15.995], [-7.887, -3.688, 15.939], [-3.508, -7.174, 15.984], [-4.518, -10.133, 16.01], [-1.621, -11.33, 16.01], [-5.826, -3.171, 15.955], [-6.588, -6.346, 15.941], [2.29, -9.334, 15.989], [-8.713, -1.844, 16.035], [0.065, -4.875, 15.922], [-0.573, -8.156, 15.949], [-2.026, -1.001, 16.0], [-2.866, -4.01, 16.031], [-6.62, -6.116, 13.761], [2.207, -9.174, 13.761], [-4.561, -10.193, 13.761], [-8.68, -2.039, 13.761], [0.147, -5.096, 13.761], [-0.736, -8.154, 13.761], [-1.913, -1.019, 13.761], [-2.795, -4.077, 13.761], [-3.678, -7.135, 13.761], [-4.855, 0.0, 13.761], [-5.738, -3.058, 13.761], [-1.765, -6.116, 13.869], [-2.648, -9.174, 13.869], [0.294, -10.193, 13.869], [-3.825, -2.039, 13.869], [-4.708, -5.096, 13.869], [-5.591, -8.154, 13.869], [-6.768, -1.019, 13.869], [-7.65, -4.077, 13.869], [1.177, -7.135, 13.869], [0.0, 0.0, 13.869], [-0.883, -3.058, 13.869], [-4.708, -5.096, 11.706], [-5.591, -8.154, 11.706], [-2.648, -9.174, 11.706], [-6.768, -1.019, 11.706], [-7.65, -4.077, 11.706], [1.177, -7.135, 11.706], [0.0, 0.0, 11.706], [-0.883, -3.058, 11.706], [-1.765, -6.116, 11.706], [0.294, -10.193, 11.706], [-3.825, -2.039, 11.706], [0.147, -5.096, 11.504], [-0.736, -8.154, 11.504], [2.207, -9.174, 11.504], [-1.913, -1.019, 11.504], [-2.795, -4.077, 11.504], [-3.678, -7.135, 11.504], [-1.618, -11.212, 11.504], [-5.738, -3.058, 11.504], [-6.62, -6.116, 11.504], [-4.561, -10.193, 11.504], [-8.68, -2.039, 11.504], [-2.795, -4.077, 9.271], [-3.678, -7.135, 9.271], [-0.736, -8.154, 9.271], [-1.618, -11.212, 9.271], [-5.738, -3.058, 9.271], [-6.62, -6.116, 9.271], [-4.561, -10.193, 9.271], [-8.68, -2.039, 9.271], [0.147, -5.096, 9.271], [2.207, -9.174, 9.271], [-1.913, -1.019, 9.271], [-7.65, -4.077, 9.453], [1.177, -7.135, 9.453], [-5.591, -8.154, 9.453], [0.0, 0.0, 9.453], [-0.883, -3.058, 9.453], [-1.765, -6.116, 9.453], [0.294, -10.193, 9.453], [-3.825, -2.039, 9.453], [-4.708, -5.096, 9.453], [-2.648, -9.174, 9.453], [-6.768, -1.019, 9.453], [-0.883, -3.058, 7.334], [-1.765, -6.116, 7.334], [1.177, -7.135, 7.334], [0.294, -10.193, 7.334], [-3.825, -2.039, 7.334], [-4.708, -5.096, 7.334], [-2.648, -9.174, 7.334], [-6.768, -1.019, 7.334], [-7.65, -4.077, 7.334], [-5.591, -8.154, 7.334], [0.0, 0.0, 7.334], [-5.738, -3.058, 6.995], [-6.62, -6.116, 6.995], [-3.678, -7.135, 6.995], [-4.561, -10.193, 6.995], [-8.68, -2.039, 6.995], [0.147, -5.096, 6.995], [2.207, -9.174, 6.995], [-1.913, -1.019, 6.995], [-2.795, -4.077, 6.995], [-0.736, -8.154, 6.995], [-4.855, 0.0, 6.995]]}}], "notes_on_the_results": {"notes": ["in the first cell, the contact's top atoms have rearranged, by up to 0.48 Å over the learned potential's relaxation and DFT's, while the slab's underside was held flat, so the barriers and the step in the vacuum level include any change that this makes in the contact", "in the second cell, the contact's top atoms have rearranged, by up to 0.47 Å over the learned potential's relaxation and DFT's, while the slab's underside was held flat, so the barriers and the step in the vacuum level include any change that this makes in the contact", "the sheet is polar, so its ionisation energy and affinity are those of the side that faces the contact; on the free sheet's far side the vacuum level differs from that side's by −0.74 eV, in r²SCAN", "the sheet is chemically bound, by over 1 J/m², so mixed states may lie in its gap, and the barriers only say where the free sheet's edges would lie"]}, "run_times": ["starting structure from the learned potential PET-MAD, 2 runs (124 to 146 atoms): 101 to 127 s each on 16 vCPUs (AMD EPYC).", "r²SCAN+rVV10 relaxation in our DFT code, 2 runs (124 to 146 atoms): 1,102 to 2,342 s each on 60 vCPUs (AMD EPYC).", "r²SCAN+rVV10 single point in our DFT code, 2 runs (124 to 146 atoms): 195 to 221 s each on 60 vCPUs (AMD EPYC, Intel Xeon).", "r²SCAN+rVV10 single points on the whole and its two parts in our DFT code, 2 runs (124 to 146 atoms): 160 to 187 s each on 60 vCPUs (AMD EPYC, Intel Xeon)."]}